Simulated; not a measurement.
{"formula": "BaMn4Sb12", "space_group": "Im-3", "property": "relaxed structure and formation energy", "method": {"name": "r²SCAN+rVV10", "program": "dft"}, "notes": ["A learned potential took the relaxation's first steps, and DFT finished it. No distortion of lower symmetry was looked for, except any that an order of spins or orbitals brings, so the crystal may be unstable against one.", "The values with spin–orbit coupling rest on a further run, with no atom moved and the spins started along c. All the others leave it out.", "The hull is built from a list of measured and predicted phases of these elements, in the same method. Most of those were relaxed by a learned potential and then loosely by DFT, which in a few left the potential's cell as it was.", "In our tests the cohesive energies of 22 transition metals missed by 0.4 eV per atom on average, and a compound carries its elements' errors in proportion.", "The states at the Fermi level are averaged over about 0.1 eV.", "Our list of phases has no other structure of this formula, so none was compared.", "r²SCAN+rVV10 can give a metal moments that are too large, or that the real one lacks, and can choose the wrong order."], "caution": "Some of these results are doubtful; see the notes after them.", "values": {"formation_energy_eV_per_atom": -0.224, "energy_above_hull_meV_per_atom": 55, "cohesive_energy_eV_per_atom": 3.14, "band_gap_eV": 0.0, "states_at_fermi_level_per_eV_per_atom": 0.49, "unenhanced_sommerfeld_coefficient_mJ_per_K2_per_mol_of_atoms": 1.15, "density_g_per_cm3": 6.84, "volume_Å3_per_atom": 25.96, "magnetic_order": "antiferromagnetic", "kind_of_order_is_decided_in_this_method": true, "net_moment_μB_per_formula_unit": 0.0, "formation_energy_with_spin_orbit_eV_per_atom": -0.224, "band_gap_with_spin_orbit_eV": 0.0, "states_at_fermi_level_with_spin_orbit_per_eV_per_atom": 0.49, "dimensions_of_bonding": 3, "is_polar": false, "nearest_neighbours_Å": {"Mn–Sb": 2.73, "Ba–Sb": 3.61}, "neighbours": {"Ba": "12 Sb at 3.61 Å [distorted icosahedron]", "Mn": "6 Sb at 2.73 Å [octahedron, angles 84 to 96°]", "Sb": "2 Mn at 2.73 Å, 2 Sb at 2.92 and 2.99 Å and 1 Ba at 3.61 Å"}, "lowest_mixture_of_other_formulas": [{"formula": "Sb", "share_of_atoms": 0.412}, {"formula": "MnSb", "space_group": "P6_3/mmc", "share_of_atoms": 0.353, "formation_energy_eV_per_atom": -0.24, "structure_is_from": "the Materials Project"}, {"formula": "BaMnSb2", "space_group": "Imm2", "share_of_atoms": 0.235, "formation_energy_eV_per_atom": -0.824, "structure_is_from": "our own calculations"}], "energy_above_that_mixture_meV_per_atom": 55}, "structure": {"cell": {"a": 9.592}, "sites": [["Ba", "2a", 0, 0, 0], ["Mn", "8c", 0.25, 0.25, 0.25], ["Sb", "24g", 0, 0.1521, 0.3443]], "relaxed_in": "r²SCAN+rVV10", "before_relaxation": {"source": "a guess, made by putting other elements into another crystal's structure, and relaxing or resizing it with learned potentials", "space_group": "Im-3", "cell": {"a": 9.659}, "sites": [["Ba", "2a", 0, 0, 0], ["Mn", "8c", 0.25, 0.25, 0.25], ["Sb", "24g", 0, 0.1522, 0.3451]]}}, "notes_on_the_results": {"notes": ["The formation energy is relative to bcc Ba, antiferromagnetic δ-Mn (lower in r²SCAN+rVV10 than its usual form) and rhombohedral Sb.", "The relaxed crystal is itself among the listed phases, one built by analogy with a form of BaFe₄Sb₁₂.", "In its magnetic order, a distortion strains the crystal by up to 0.6% and shifts atoms by up to 0.02 Å, which is averaged out in the structure that is given."], "on_the_method": {"known_error": "On compounds with a large volume per atom in our tests, it missed measured formation enthalpies by 0.06 eV per atom and volumes by 1.7% on average. Its competing phases and elements may have used any of our builds. Put on one zero, their energies agreed within 0.13 meV per atom in nine of ten, but about one magnetic run in fifty ended in another state."}}, "run_times": {"relaxation_and_ground_state": ["The learned potential PET-OMat, first guess at the structure, which DFT may not use (17 atoms): 8 s on 4 vCPUs (Intel Xeon).", "r²SCAN+rVV10 single point (17 atoms, 3×3×3 k-mesh, spin-polarised): 11 s on 4 vCPUs (Intel Xeon).", "r²SCAN+rVV10 single point, 9 runs (spin-polarised): from 5 s (17 atoms, 5×5×5 k-mesh, light settings) to 55 s (34 atoms, 108 k-points) on 16 vCPUs, summing to 2.6 min.", "r²SCAN+rVV10 relaxation, 2 runs (spin-polarised): 22 s (17 atoms, 5×5×5 k-mesh, 5 steps) and 1.7 min (34 atoms, 54 k-points, 6 steps) on 16 vCPUs (Intel Xeon).", "r²SCAN+rVV10 single point with band energies (34 atoms, 108 k-points, bands at 84 k-points, spin-polarised): 2.2 min on 16 vCPUs (AMD EPYC).", "r²SCAN+rVV10 single point with density of states (34 atoms, 3×3×3 k-mesh, 6×6×6 k-mesh for the density of states, spin-polarised): 47 s on 16 vCPUs (AMD EPYC).", "r²SCAN+rVV10+SOC single point with density of states (34 atoms, 3×3×3 k-mesh, 6×6×6 k-mesh for the density of states): 3.1 min on 16 vCPUs (AMD EPYC).", "Together these used 2.9 vCPU-hours."]}}